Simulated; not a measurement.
{"formula": "La3Nb2N5Se2", "space_group": "I4/mmm", "property": "surface energy and work function", "of": {"face": "(1 1 0)", "termination": "half a plane of N, with La3Nb2NSe2 at 1.46 Å beneath it as cut"}, "method": {"name": "r²SCAN on a slab", "program": "dft", "known_error": "In our r²SCAN tests, work functions were 0.2 eV too low on average and up to 0.7 (37 faces of 16 crystals), and five elements' mean surface energies within 21% of measurement; compounds' are untested."}, "notes": ["The surface stress is rough: in our test on one face of a metal, it went from 0.8 to 1.9 N/m with the mesh and the thickness.", "The cut leaves half of one plane on each side, and a face that ends in a whole plane can have very different values.", "The cut breaks 14.3 La–N (2.68 to 2.97 Å), 5.7 La–Se (3.08 Å) and 5.7 Nb–N (2.07 Å) bonds per nm², for the two new faces together.", "The slab is bare and stoichiometric. A learned potential (PET-OMat) chose its cut and starting positions, from which r²SCAN relaxed it, with its middle held. A reconstruction may have been missed, and no other thickness was tried."], "caution": "Some of these results are doubtful; see the notes after them.", "structure": {"cell": {"a": 4.118, "c": 24.051}, "sites": [["La", "2a", 0, 0, 0], ["La", "4e", 0, 0, 0.1608], ["Nb", "4e", 0, 0, 0.419], ["N", "2b", 0, 0, 0.5], ["N", "8g", 0, 0.5, 0.0891], ["Se", "4e", 0, 0, 0.2979]], "relaxed_in": "r²SCAN", "starting_structure": "a calculated one from the Alexandria database", "slab": {"atoms": 48, "thickness_A": 11.6, "surface_cell": {"a": 5.82, "b": 12.37, "gamma": 103.6}}}, "values": {"surface_energy_J_per_m2": 0.92, "work_function_eV": null, "tensile_surface_stress_averaged_over_directions_N_per_m": -0.4, "outer_atoms_move_out_from_slab_middle_A": {"N": -0.53}}, "ground_state": {"method": "r²SCAN", "program": "dft", "energy_above_hull_meV_per_atom": 0, "magnetic_order": "none"}, "notes_on_the_results": {"notes": ["The crystal has next to no gap, but the slab has one of 1.12 eV, and its Fermi level is taken at the middle of that. So its levels are unreliable, and aren't given as values.", "Relaxed in a learned potential, the crystal itself gains a little by distorting, which may have lowered this surface energy by up to 0.07 J/m².", "The remaining notes are on the crystal's structure and ground state.", "In r²SCAN, a gap as narrow as this crystal's is often half the real one, or less."]}, "run_times": {"this_property": ["The learned potential PET-OMat, first guess at the structure, which DFT may not use (12 atoms): 14 s on 4 vCPUs (AMD EPYC).", "The learned potential PET-OMat, screening and relaxations of candidate slabs, 4 runs (at most 112 atoms): from 83 s (1 face) to 6.3 min (12 faces) on 16 vCPUs (AMD EPYC), summing to 14 min.", "r²SCAN relaxation in a fixed cell, 5 runs (cell with vacuum, 7 steps): from 78 s to 3.1 min (both of those: 36 atoms, 27 k-points) on 16 vCPUs, summing to 10 min.", "r²SCAN single point, 10 runs: from 36 s (12 atoms, 1,150 k-points) to 3.1 min (36 atoms, 56 k-points, cell with vacuum) on 16 vCPUs, summing to 15 min.", "r²SCAN single point with band energies, 5 runs (cell with vacuum): from 1.8 min (48 atoms, 50 k-points, bands at 18 k-points) to 3.2 min (72 atoms, 28 k-points, bands at 17 k-points) on 16 vCPUs, summing to 12 min.", "Together these used 14 vCPU-hours.", "These runs were for 5 cuts of its faces together."]}}